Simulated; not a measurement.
{"formula": "TlNpSn2Cl8", "space_group": "P-1", "property": "electric field gradients and quadrupole couplings", "method": {"name": "r²SCAN+U (U = 1 eV on Np)", "program": "dft", "known_error": "In our tests on 74 crystals, none a known magnet or with a U, 83 quadrupole couplings lay typically 10% from the measured ones, but small ones can be far off, and in four salts with nearly degenerate d orbitals Fe's Mössbauer splittings were mostly 1.6 to 3 times too large."}, "notes": ["The gradients are for atoms at rest. Vzz is the tensor's principal value of largest size. A coupling is the size of eQVzz/h, for the isotope's tabulated quadrupole moment Q (Stone, IAEA, INDC(NDS)-0833, 2021). A site's number counts its element's sites in the structure's order.", "Spin–orbit coupling is left out, which can move the gradients at and beside Tl, Np and Sn. In our tests it moved some heavy elements' by next to nothing, and Bi's in Bi₂Se₃ by over half.", "We haven't compared a gradient at Tl with measurement, so the known error doesn't cover it.", "The gradients are those of the magnetic state, whose order, uneven filling of the orbitals or slight distortion can give a site a gradient or an asymmetry that the structure's symmetry forbids. Where it makes a site's atoms differ, the largest is given. An NQR line leaves out the hyperfine field of that order, which would split it.", "The remaining notes are on the crystal's structure and ground state.", "The ground state's moments on neptunium are the spins alone, without the orbital moments that spin–orbit coupling brings. The real moments on neptunium, and their order, may be quite different, or they may vanish.", "With spin–orbit coupling a gap in r²SCAN+U is usually too narrow, so it needn't be nearer the real one than the gap without.", "r²SCAN+U can choose the wrong magnetic order, or give one to a crystal that really has none."], "caution": "Some of these results are doubtful; see the notes after them.", "values": {"sites": {"Tl": {"Vzz_1e21_V_per_m2": -7.78, "asymmetry": 0.35}, "Np": {"Vzz_1e21_V_per_m2": null}, "Sn": {"Vzz_1e21_V_per_m2": -14.8, "asymmetry": 0.19}, "Cl1": {"Vzz_1e21_V_per_m2": 6.18, "asymmetry": 0.78, "Vzz_axis": "at 26° to its shortest bond (to Np)", "isotope": "35Cl", "quadrupole_coupling_size_MHz": 12.2, "highest_NQR_line_MHz": 6.7}, "Cl2": {"Vzz_1e21_V_per_m2": 9.73, "asymmetry": 0.5, "Vzz_axis": "towards a neighbouring Sn", "isotope": "35Cl", "quadrupole_coupling_size_MHz": 19.2, "highest_NQR_line_MHz": 10.0}, "Cl3": {"Vzz_1e21_V_per_m2": 6.34, "asymmetry": 0.81, "Vzz_axis": "at 35° to its shortest bond (to Np)", "isotope": "35Cl", "quadrupole_coupling_size_MHz": 12.5, "highest_NQR_line_MHz": 6.91}, "Cl4": {"Vzz_1e21_V_per_m2": 11.5, "asymmetry": 0.19, "Vzz_axis": "towards a neighbouring Sn", "isotope": "35Cl", "quadrupole_coupling_size_MHz": 22.7, "highest_NQR_line_MHz": 11.4}}}, "structure": {"cell": {"a": 6.305, "b": 6.744, "c": 9.25, "alpha": 85.27, "beta": 87.44, "gamma": 89.52}, "sites": [["Tl", "1a", 0, 0, 0], ["Np", "1b", 0, 0, 0.5], ["Sn", "2i", 0.5124, 0.4994, 0.2454], ["Cl", "2i", 0.227, 0.8268, 0.2834], ["Cl", "2i", 0.2596, 0.3346, 0.4613], ["Cl", "2i", 0.2667, 0.8683, 0.7177], ["Cl", "2i", 0.2635, 0.378, 0.0667]], "relaxed_in": "r²SCAN+U (U = 1 eV on Np)", "starting_structure": "a calculated one from the Alexandria database"}, "ground_state": {"method": "r²SCAN+U", "program": "dft", "energy_above_hull_meV_per_atom": 59, "magnetic_order": "ferromagnetic", "kind_of_order_is_decided_in_this_method": false}, "notes_on_the_results": {"notes": ["In 10²¹ V/m², Vzz comes out as +12.8 (asymmetry 0.45) at Np. That isn't given as a value, since the f shell may be partly filled, and this calculation can't be relied on for which of its orbitals are filled.", "By Löwdin's projections, Cl2's p orbital along the axis of Vzz holds 1.68 electrons, and the two across it 1.88 each on average; Cl3's p orbital along the axis of Vzz holds 1.73 electrons, and the two across it 1.86 each on average; Cl4's p orbital along the axis of Vzz holds 1.66 electrons, and the two across it 1.90 each on average. These counts move charge from anions to cations, so they compare only between sites with like neighbours, and to about 0.03 electron. In our tests such counts followed large changes of a gradient, but not always those of about 10%.", "Where the asymmetry is near 1, Vzz's sign and axis say little.", "The remaining notes are on the crystal's structure and ground state.", "The magnetic order is undecided, since the lowest states are too close to rank with confidence.", "The electrons with a U may settle in several states, and this is the lowest that a search found in this cell."]}, "run_times": {"this_property": ["r²SCAN+U single point with electric field gradients (12 atoms, 96 k-points, spin-polarised): 84 s on 16 vCPUs (Intel Xeon).", "r²SCAN+U single point (12 atoms, 96 k-points, spin-polarised): 1.7 min on 16 vCPUs (Intel Xeon).", "Together these used 50 vCPU-minutes."]}}